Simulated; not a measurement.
{"subject": "Diffusion of one Al adatom on Ta(110) under 1.5% of biaxial tension", "series": ["Adatoms on Ta(110) under 1.5% of biaxial tension, in which the adatom changes", "Al adatoms on Ta(110), under strain, in which the biaxial strain changes"], "substrate": "The cell has Ta₆₄ and one adatom, in 11.58 × 11.58 Å at 109°, and is 22.5 Å high. It was cut from the bcc crystal (a = 3.294 Å in r²SCAN+rVV10), with close-packed rows along x, and its lowest 32 atoms are held. The clean slab was relaxed in each semilocal method, also from one random shake, which found nothing lower by over 0.02 eV. No other reconstruction was tried, whatever the real face does.", "method": {"r²SCAN+rVV10": "Plane-wave PAW in the DFT code, with a cutoff of 450 eV (the middle of a smooth one), 3 × 3 k-points centred on Γ, Gaussian smearing of 0.15 eV extrapolated to zero, and a dipole correction. Sites and saddles were run without spin, unless a test of each found a lower magnetic state. Each site and saddle is converged to 0.03 eV/Å on DFT's own forces, and each saddle's DFT curvature along its path is negative or nearly zero, unless a doubt says otherwise. Forces had an SCF tolerance of 1e-6 eV an atom, which is looser than the default. Each energy had the default, and the program's search for lower electronic states.", "PBEsol": "Converged in the same way at its own lattice constant (-0.4%), with a cutoff of 420 eV. Its points began at r²SCAN+rVV10's, and it had no search of its own for other sites or paths.", "RPBE": "Converged in the same way at its own lattice constant (+1.4%), with a cutoff of 420 eV. Its points began at r²SCAN+rVV10's, and it had no search of its own for other sites or paths.", "search": "The learned potential PET-MAD-S v1.6.0, corrected to this case's 12 r²SCAN+rVV10 points, proposed the structures. From 6 unlike places it found 1 site and traced 2 paths between sites, and 1 exchange with one surface atom, of which DFT followed the lowest if it came within about 0.6 eV of the hops. Every energy here is DFT's, but which sites a saddle joins, and the stability of each point in other directions, rest on that corrected potential. An exchange that DFT didn't follow can still end far below the adatom's lowest site.", "left_out": "The energies have no zero-point or thermal part, and no spin–orbit coupling. The cell is neutral, and the surface has no defects but those named."}, "known_errors": ["No measurement on a strained, capped, alloyed or partly covered metal was compared. Against 87 measured barriers on flat faces, mostly of metals, r²SCAN+rVV10's median error is 26% (0.08 eV), more often too high than too low, which misses our mark of 20%. Between cases that share an adatom or a substrate and differ by over 0.1 eV, it has the right order in 169 of 186 pairs, with a mean error of 47% of the mean difference. The measurements have errors too, and those of different laboratories sometimes differ severalfold. On the 67 that all three have, the median errors are 25% in r²SCAN+rVV10, 26% in PBEsol and 19% in RPBE.", "Against 26 measured adsorption energies of metal atoms, nearly all on metals, r²SCAN+rVV10's median error is 26% (0.53 eV; always guessing the measured median gives 15%), and it binds too strongly in 21. That misses our mark of 10%.", "A harder search from other starts, begun on another potential, was made for 24 random cases of this sort. It changed none of 31 barriers by over 0.03 eV, and 2 more had a value in only one of the searches. Rearranged structures are only met by chance, and it met one over 0.1 eV below the usual search's lowest in 1 of those cases. In one its lowest site was 1.6 eV (20%) higher.", "In 15 random cases on flat metals, two more layers with a finer k-mesh and more vacuum changed barriers by a mean of 0.01 eV (2% of their mean size) and at most 0.03 eV, and adsorption energies by a mean of 0.04 eV (1% or less of their mean size) and at most 0.14 eV. In 1 case the larger cell gave no barrier. In one more the two cells' lowest sites were unlike structures, 2.8 eV apart.", "In 11 random cases on flat metals, a wider cell changed barriers by a mean of 0.01 eV (3% of their mean size) and at most 0.07 eV, and adsorption energies by a mean of 0.04 eV (1% of their mean size) and at most 0.11 eV. In one more the two cells' lowest sites were unlike structures, 1.1 eV apart."], "meanings": "An adsorption energy is from the clean slab and the free atom, and is negative where the atom binds. A barrier for hopping is the highest saddle on the lowest route that was found from the adatom's lowest site to a copy of it, less that site's energy. A structure counts as rearranged, and not as a site, if an atom of the slab has left its place, or if the adatom lies over 2 Å below where it would touch the slab from above (by covalent radii).", "energies_eV": {"barrier for hopping, in the easiest direction": {"r²SCAN+rVV10": 0.472, "PBEsol": 0.455, "RPBE": 0.44}, "adsorption energy": {"r²SCAN+rVV10": -4.05, "PBEsol": -4.003, "RPBE": -3.371}}, "agreement_between_methods": ["The barrier for hopping spans 0.032 eV among these 3 methods, or 7% of their mean size.", "The adsorption energy spans 0.679 eV among these 3 methods, or 18% of their mean size.", "They agree on the sign of each energy that more than one of them gives."], "rates_per_second": {"about": "At 25, 100, 250 and 400 °C, for crossing one copy of that saddle from the site that its barrier counts from, by transition-state theory with no tunnelling or recrossing. Every method takes r²SCAN+rVV10's prefactors, which treat the adatom alone, on a held slab, as a quantum harmonic oscillator. The prefactors haven't been checked against measurements, and an error of 0.1 eV in a barrier changes a rate 49-fold at 25 °C and 5.6-fold at 400 °C.", "hopping, in the easiest direction": {"prefactor": "5.8e12, 5.7e12, 5.6e12, 5.6e12 (from vibrations of 3.9, 7.2 and 8.1 THz at the site, and 5.2 and 8.1 THz across the saddle)", "r²SCAN+rVV10": "6.1e4, 2.4e6, 1.6e8, 1.6e9", "PBEsol": "1.2e5, 4.1e6, 2.3e8, 2.2e9", "RPBE": "2.1e5, 6.5e6, 3.2e8, 2.8e9", "fastest_over_slowest": "3.5, 2.7, 2, 1.7"}}, "routes_in_r²SCAN+rVV10": {"barrier for hopping, in the easiest direction": "Routes of this height span the whole plane. On the corrected potential one of them has 1 move, of 2.9 Å, and advances by (-1.0, 2.7) Å."}, "sites_and_saddles_in_r²SCAN+rVV10": {"lowest site": {"place": "a long bridge (the lattice's own site)", "nearest_neighbours_A": "2 Ta at 2.61, 2 Ta at 2.93", "height_over_the_clean_slab's_outermost_atom_A": 1.82, "most_displaced_atom_of_the_slab": "Ta, by 0.19 Å", "adatom's_Bader_charge_e": 0.14, "adatom's_Hirshfeld_moment_muB": 0.0, "change_in_the_work_function_eV": -0.2, "atoms_around_the_adatom_A": "Al 0.00 0.00 0.00; Ta 1.07 1.52 -1.83; Ta -1.07 -1.52 -1.83; Ta -1.91 1.35 -1.75; Ta 1.92 -1.35 -1.75; Ta 0.00 0.00 -3.97"}, "saddle of the hop": {"energy_over_the_lowest_site_eV": 0.472, "place": "a short bridge", "nearest_neighbours_A": "2 Ta at 2.62", "height_over_the_clean_slab's_outermost_atom_A": 2.03, "most_displaced_atom_of_the_slab": "Ta, by 0.16 Å", "adatom's_Bader_charge_e": 0.08, "adatom's_Hirshfeld_moment_muB": 0.0, "change_in_the_work_function_eV": -0.27, "adatom's_rough_share_of_the_motion_along_the_path": 0.97, "atoms_around_the_adatom_A": "Al 0.00 0.00 0.00; Ta -1.58 0.05 -2.09; Ta 1.58 -0.05 -2.09; Ta -0.44 -2.62 -1.93; Ta 0.44 2.62 -1.93; Ta -2.44 2.79 -1.99; Ta 2.44 -2.79 -1.99"}}, "clean_surface": {"work_function_eV": {"r²SCAN+rVV10": 4.93, "PBEsol": 4.83, "RPBE": 4.6}, "top_layer's_d_band_centre_from_the_Fermi_level_eV": {"r²SCAN+rVV10": {"Ta": 1.22}}}, "free_atom": {"moment_muB": {"r²SCAN+rVV10": 1.0, "PBEsol": 1.0, "RPBE": 1.0}}, "run_times": ["r²SCAN+rVV10 relaxation of a bulk metal in the DFT code (1 atoms): 12 s on 8 vCPUs (AMD EPYC).", "r²SCAN+rVV10 relaxation of a clean slab (64 atoms): 975 s on 16 vCPUs (AMD EPYC).", "search for sites and paths on the learned potential PET-MAD-S v1.6.0 (65 atoms): 117 s on 8 vCPUs (AMD EPYC).", "r²SCAN+rVV10 single points that steer the search in the DFT code, 3 runs (65 atoms): 14 to 21 s each on one H100.", "search for sites and paths on the learned potential PET-MAD-S v1.6.0, corrected to the DFT points so far, 3 runs (65 atoms): 78 to 542 s each on 8 vCPUs (Intel Xeon).", "r²SCAN+rVV10 points that settle a minimum, and its search for lower states, in the DFT code (65 atoms): 84 s on one H100.", "r²SCAN+rVV10 points that settle a saddle, and its search for lower states, in the DFT code (65 atoms): 88 s on one H100.", "r²SCAN+rVV10 single point of a clean slab, with the search for lower states, in the DFT code (64 atoms): 999 s on 16 vCPUs (AMD EPYC).", "r²SCAN+rVV10 states of a free atom in the DFT code (1 atoms): 222 s on 8 vCPUs (AMD EPYC).", "r²SCAN+rVV10 single points for the adatom's vibrations in the DFT code, 2 runs (65 atoms): 29 to 31 s each on one H100.", "PBEsol relaxation of a bulk metal in the DFT code (1 atoms): 8 s on 8 vCPUs (AMD EPYC).", "PBEsol relaxation of a clean slab, 2 runs (64 atoms): 60 to 482 s each on 16 vCPUs (AMD EPYC, AMD EPYC 9755).", "PBEsol single point of a clean slab, with the search for lower states, in the DFT code (64 atoms): 620 s on 16 vCPUs (Intel Xeon).", "PBEsol states of a free atom in the DFT code (1 atoms): 65 s on 8 vCPUs (AMD EPYC).", "PBEsol points that settle a minimum, and its search for lower states, in the DFT code (65 atoms): 32 s on one H100.", "PBEsol points that settle a saddle, and its search for lower states, in the DFT code (65 atoms): 41 s on one H100.", "RPBE relaxation of a bulk metal in the DFT code (1 atoms): 9 s on 8 vCPUs (AMD EPYC).", "RPBE relaxation of a clean slab, 2 runs (64 atoms): 84 to 898 s each on 16 vCPUs (Intel Xeon, Intel Xeon 6975P-C).", "RPBE single point of a clean slab, with the search for lower states, in the DFT code (64 atoms): 515 s on 16 vCPUs (AMD EPYC).", "RPBE states of a free atom in the DFT code (1 atoms): 41 s on 8 vCPUs (AMD EPYC).", "RPBE points that settle a minimum, and its search for lower states, in the DFT code (65 atoms): 50 s on one H100.", "RPBE points that settle a saddle, and its search for lower states, in the DFT code (65 atoms): 44 s on one H100."]}